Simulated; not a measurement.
{"formula": "BaTi8O16", "space_group": "I-4", "property": "band gap and magnetic moments under pressure", "method": {"name": "r²SCAN+U (U = 1.4 eV on Ti), from cells of slightly less and more volume with the shape and atoms relaxed, at 0 K", "program": "dft", "known_error": "In our tests of r²SCAN on nine mostly stiff crystals without moments, the gap's dE/d ln V was on average 1.0 eV from the measured one and its dE/dP 7 meV per GPa, though a soft crystal's error per GPa can be many times that, and those tests say nothing of a magnet's slopes."}, "notes": ["The remaining notes are on the crystal's structure and ground state.", "r²SCAN+U can choose the wrong magnetic order, or give one to a crystal that really has none.", "A U can give moments to a compound with one d electron that really has none, as it does the metal SrVO₃, and VO₂, whose ions really pair.", "With a U, an order of the d orbitals can distort a crystal far more than it really does."], "values": {"gap_slope_with_pressure_meV_per_GPa": -9.0, "gap_slope_with_log_volume_eV": 1.26, "least_direct_gap_slope_with_log_volume_eV": null, "log_moment_slope_with_log_volume": 0.17, "hydrostatic_bulk_modulus_GPa": 139}, "structure": {"cell": {"a": 14.339, "c": 5.965}, "sites": [["Ba", "2a", 0, 0, 0], ["Ba", "2c", 0, 0.5, 0.25], ["Ti", "8g", 0.0876, 0.2332, 0.5001], ["Ti", "8g", 0.0906, 0.7361, 0.7551], ["Ti", "8g", 0.0943, 0.2457, 0.0023], ["Ti", "8g", 0.095, 0.7448, 0.2469], ["O", "8g", 0.0207, 0.6773, 0.9963], ["O", "8g", 0.0229, 0.1778, 0.2453], ["O", "8g", 0.0231, 0.6806, 0.5049], ["O", "8g", 0.0249, 0.1781, 0.7543], ["O", "8g", 0.143, 0.313, 0.2532], ["O", "8g", 0.1453, 0.8182, 0.9866], ["O", "8g", 0.1483, 0.3084, 0.7457], ["O", "8g", 0.1492, 0.812, 0.5129]], "relaxed_in": "r²SCAN+U (U = 1.4 eV on Ti)", "starting_structure": "a calculated one from the Alexandria database"}, "ground_state": {"method": "r²SCAN+U", "program": "dft", "energy_above_hull_meV_per_atom": 4, "band_gap_eV": 0.56, "magnetic_order": "antiferromagnetic", "kind_of_order_is_decided_in_this_method": false}, "notes_on_the_results": {"notes": ["With 2% less and more volume (steps of 0.02 in ln V), and the shape and atoms relaxed, in the same magnetic order, the pressure changes by +2.89 and −2.67 GPa, which is a bulk modulus of 139 GPa. Each 1% of volume changes a by 0.37% and c by 0.25%.", "The r²SCAN+U gap changes by −22 meV when squeezed and by +28 meV when stretched, so dE/d ln V is 1.26 eV and dE/dP is −9.0 meV per GPa.", "The least direct gap is given no slope, since the cell folds the bands of a smaller one.", "The integral of the spin density's size, which is 0.09 μB per atom, changes by −0.34% when squeezed and by +0.34% when stretched, so d ln m/d ln V is 0.17.", "The remaining notes are on the crystal's structure and ground state.", "The crystal's relaxation began in space group I4_1/a with 50 atoms in the primitive cell, and didn't keep that symmetry.", "Against the structure on which the magnetic orders were first compared, the lowest one's relaxation shifts atoms by up to 0.07 Å."]}, "run_times": {"this_property": ["r²SCAN+U relaxation in a fixed cell, 9 runs (100 atoms, 36 k-points, spin-polarised): from 10 min (5 steps) to 27 min (9 steps) on 32 vCPUs, summing to 2.8 h.", "r²SCAN+U single point with band energies, 3 runs (100 atoms, 36 k-points, bands at 43 k-points, spin-polarised): 6.3 to 9.4 min each on 16 vCPUs (AMD EPYC), summing to 24 min.", "Together these used 97 vCPU-hours."]}}